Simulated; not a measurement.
{"formula": "C20H38N2O8", "space_group": "P-1", "property": "electric field gradients and quadrupole couplings", "method": {"name": "r²SCAN+rVV10", "program": "dft", "known_error": "In our tests on 74 crystals, 83 quadrupole couplings of various elements lay typically 10% from the measured ones, and within 25% four times in five, though small ones can be far off."}, "notes": ["The gradients are for atoms at rest. Vzz is the tensor's principal value of largest size. A coupling is the size of eQVzz/h, for the isotope's tabulated quadrupole moment Q (Stone, IAEA, INDC(NDS)-0833, 2021). A site's number counts its element's sites in the structure's order.", "Our tests had no ²H, and no ¹⁴N in a molecule. Where water or a CH₃, NH₃ or NH₄ group turns, a measured coupling is an average, and can be far smaller.", "The remaining notes are on the crystal's structure and ground state.", "In a crystal of molecules, the gap in r²SCAN+rVV10 was typically 35 to 45% narrower than by G₀W₀ in our tests."], "caution": "Some of these results are doubtful; see the notes after them.", "values": {"sites": {"C1": {"Vzz_1e21_V_per_m2": 2.84, "asymmetry": 0.39}, "C2": {"Vzz_1e21_V_per_m2": 3.69, "asymmetry": 0.19}, "C3": {"Vzz_1e21_V_per_m2": 3.94, "asymmetry": 0.15}, "C4": {"Vzz_1e21_V_per_m2": 3.56, "asymmetry": 0.1}, "C5": {"Vzz_1e21_V_per_m2": 3.29, "asymmetry": 0.34}, "C6": {"Vzz_1e21_V_per_m2": 3.92, "asymmetry": 0.19}, "C7": {"Vzz_1e21_V_per_m2": 3.57, "asymmetry": 0.15}, "C8": {"Vzz_1e21_V_per_m2": 3.39, "asymmetry": 0.49}, "C9": {"Vzz_1e21_V_per_m2": 3.85, "asymmetry": 0.13}, "C10": {"Vzz_1e21_V_per_m2": 0.79, "asymmetry": 0.89}, "H1": {"Vzz_1e21_V_per_m2": 2.47, "asymmetry": 0.08, "isotope": "2H", "quadrupole_coupling_size_MHz": 0.171, "highest_NQR_line_MHz": 0.131}, "H2": {"Vzz_1e21_V_per_m2": 2.71, "asymmetry": 0.07, "isotope": "2H", "quadrupole_coupling_size_MHz": 0.187, "highest_NQR_line_MHz": 0.143}, "H3": {"Vzz_1e21_V_per_m2": 2.59, "asymmetry": 0.07, "isotope": "2H", "quadrupole_coupling_size_MHz": 0.179, "highest_NQR_line_MHz": 0.137}, "H4": {"Vzz_1e21_V_per_m2": 2.61, "asymmetry": 0.07, "isotope": "2H", "quadrupole_coupling_size_MHz": 0.18, "highest_NQR_line_MHz": 0.138}, "H5": {"Vzz_1e21_V_per_m2": 2.72, "asymmetry": 0.08, "isotope": "2H", "quadrupole_coupling_size_MHz": 0.188, "highest_NQR_line_MHz": 0.144}, "H6": {"Vzz_1e21_V_per_m2": 2.63, "asymmetry": 0.09, "isotope": "2H", "quadrupole_coupling_size_MHz": 0.182, "highest_NQR_line_MHz": 0.141}, "H7": {"Vzz_1e21_V_per_m2": 2.58, "asymmetry": 0.08, "isotope": "2H", "quadrupole_coupling_size_MHz": 0.178, "highest_NQR_line_MHz": 0.137}, "H8": {"Vzz_1e21_V_per_m2": 2.62, "asymmetry": 0.07, "isotope": "2H", "quadrupole_coupling_size_MHz": 0.181, "highest_NQR_line_MHz": 0.139}, "H9": {"Vzz_1e21_V_per_m2": 2.65, "asymmetry": 0.08, "isotope": "2H", "quadrupole_coupling_size_MHz": 0.183, "highest_NQR_line_MHz": 0.141}, "H10": {"Vzz_1e21_V_per_m2": 2.7, "asymmetry": 0.07, "isotope": "2H", "quadrupole_coupling_size_MHz": 0.186, "highest_NQR_line_MHz": 0.143}, "H11": {"Vzz_1e21_V_per_m2": 2.59, "asymmetry": 0.07, "isotope": "2H", "quadrupole_coupling_size_MHz": 0.179, "highest_NQR_line_MHz": 0.138}, "H12": {"Vzz_1e21_V_per_m2": 2.56, "asymmetry": 0.07, "isotope": "2H", "quadrupole_coupling_size_MHz": 0.177, "highest_NQR_line_MHz": 0.136}, "H13": {"Vzz_1e21_V_per_m2": 2.52, "asymmetry": 0.09, "isotope": "2H", "quadrupole_coupling_size_MHz": 0.174, "highest_NQR_line_MHz": 0.134}, "H14": {"Vzz_1e21_V_per_m2": 2.77, "asymmetry": 0.02, "isotope": "2H", "quadrupole_coupling_size_MHz": 0.192, "highest_NQR_line_MHz": 0.145}, "H15": {"Vzz_1e21_V_per_m2": 2.54, "asymmetry": 0.07, "isotope": "2H", "quadrupole_coupling_size_MHz": 0.175, "highest_NQR_line_MHz": 0.134}, "H16": {"Vzz_1e21_V_per_m2": 2.66, "asymmetry": 0.08, "isotope": "2H", "quadrupole_coupling_size_MHz": 0.184, "highest_NQR_line_MHz": 0.141}, "H17": {"Vzz_1e21_V_per_m2": 2.85, "asymmetry": 0.03, "isotope": "2H", "quadrupole_coupling_size_MHz": 0.197, "highest_NQR_line_MHz": 0.149}, "H18": {"Vzz_1e21_V_per_m2": 2.5, "asymmetry": 0.08, "isotope": "2H", "quadrupole_coupling_size_MHz": 0.173, "highest_NQR_line_MHz": 0.133}, "H19": {"Vzz_1e21_V_per_m2": 2.73, "asymmetry": 0.02, "isotope": "2H", "quadrupole_coupling_size_MHz": 0.189, "highest_NQR_line_MHz": 0.143}, "O1": {"Vzz_1e21_V_per_m2": -18.6, "asymmetry": 1.0, "isotope": "17O", "quadrupole_coupling_size_MHz": 11.5, "highest_NQR_line_MHz": 3.05}, "O2": {"Vzz_1e21_V_per_m2": -18.7, "asymmetry": 0.88, "isotope": "17O", "quadrupole_coupling_size_MHz": 11.5, "highest_NQR_line_MHz": 3.11}, "O3": {"Vzz_1e21_V_per_m2": -15.0, "asymmetry": 0.29, "isotope": "17O", "quadrupole_coupling_size_MHz": 9.26, "highest_NQR_line_MHz": 2.73}, "O4": {"Vzz_1e21_V_per_m2": -19.3, "asymmetry": 0.85, "isotope": "17O", "quadrupole_coupling_size_MHz": 11.9, "highest_NQR_line_MHz": 3.24}, "N": {"Vzz_1e21_V_per_m2": -8.81, "asymmetry": 0.08, "Vzz_axis": "at 88° to its shortest bond (to C)", "isotope": "14N", "quadrupole_coupling_size_MHz": 4.35, "highest_NQR_line_MHz": 3.35}}}, "structure": {"cell": {"a": 7.259, "b": 7.92, "c": 10.232, "alpha": 99.59, "beta": 105.22, "gamma": 107.6}, "sites": [["C", "2i", 0.0206, 0.1837, 0.1561], ["C", "2i", 0.0593, 0.2716, 0.309], ["C", "2i", 0.1474, 0.3531, 0.908], ["C", "2i", 0.1738, 0.2112, 0.6951], ["C", "2i", 0.2485, 0.4018, 0.0655], ["C", "2i", 0.2516, 0.5793, 0.459], ["C", "2i", 0.3176, 0.1505, 0.6333], ["C", "2i", 0.3398, 0.1528, 0.1555], ["C", "2i", 0.3944, 0.7463, 0.4372], ["C", "2i", 0.4602, 0.7829, 0.8724], ["H", "2i", -0.0101, 0.2531, 0.8746], ["H", "2i", 0.0405, 0.9656, 0.8651], ["H", "2i", 0.0288, 0.0951, 0.6692], ["H", "2i", 0.0771, 0.7893, 0.6622], ["H", "2i", 0.0915, 0.7758, 0.9127], ["H", "2i", 0.1399, 0.4763, 0.8749], ["H", "2i", 0.1375, 0.319, 0.6503], ["H", "2i", 0.1873, 0.2455, 0.3755], ["H", "2i", 0.1709, 0.6236, 0.527], ["H", "2i", 0.1909, 0.4961, 0.1175], ["H", "2i", 0.2301, 0.0568, 0.5274], ["H", "2i", 0.3084, 0.8098, 0.3691], ["H", "2i", 0.3396, 0.5052, 0.5123], ["H", "2i", 0.3551, 0.6554, 0.7927], ["H", "2i", 0.3899, 0.0753, 0.6982], ["H", "2i", 0.4129, 0.4749, 0.0946], ["H", "2i", 0.3947, 0.8888, 0.8638], ["H", "2i", 0.4828, 0.8468, 0.54], ["H", "2i", 0.4787, 0.7571, 0.9755], ["O", "2i", 0.1078, 0.4631, 0.3271], ["O", "2i", 0.2667, 0.2778, 0.843], ["O", "2i", 0.2983, 0.0233, 0.2093], ["O", "2i", 0.4699, 0.306, 0.6247], ["N", "2i", 0.2087, 0.2415, 0.122]], "relaxed_in": "r²SCAN+rVV10", "starting_structure": "a measured one from the Crystallography Open Database"}, "ground_state": {"method": "r²SCAN+rVV10", "program": "dft", "energy_above_hull_meV_per_atom": 183, "magnetic_order": "none"}, "notes_on_the_results": {"notes": ["By Löwdin's projections, N's p orbital along the axis of Vzz holds 1.59 electrons, and the two across it 1.17 each on average. These counts move charge from anions to cations, so they compare only between sites with like neighbours, and to about 0.03 electron. In our tests such counts followed large changes of a gradient, but not always those of about 10%.", "Where the asymmetry is near 1, Vzz's sign and axis say little.", "The remaining notes are on the crystal's structure and ground state.", "Its volume ends 5% smaller than in the measured structure from which it began. The calculation leaves out thermal and zero-point expansion."]}, "run_times": {"this_property": ["r²SCAN+rVV10 single point with electric field gradients (68 atoms, 100 k-points): 62 s on 16 vCPUs (Intel Xeon).", "r²SCAN+rVV10 single point (68 atoms, 100 k-points): 20 s on 16 vCPUs (AMD EPYC).", "Together these used 22 vCPU-minutes."]}}